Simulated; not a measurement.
{"formula": "Rb2Cd(SeO3)2", "space_group": "R-3m", "property": "point defect", "of": {"defect": "Cd vacancy"}, "method": {"name": "r²SCAN supercell at one k-point, searched from several starting structures in PBEsol, corrected for its size, and set against HSE06's band edges", "program": "VASP 6.6.1, with our DFT code for the band edges and the permittivity, and pydefect 0.10.1 for the correction", "known_error": "This sort of defect wasn't checked systematically, but donors' levels deeper than 0.1 eV were 0.4 eV from measured ones on average, and anion vacancies' 0.6 eV, and localised holes were up to 0.8 eV too deep; formation energies were 0.5 eV off for Schottky and Frenkel pairs, nearly all in halides, and a like calculation of neutral oxygen vacancies was 0.8 eV off."}, "notes": ["Charges from +4 to −2 were calculated, in a supercell of 66 atoms whose images lie 11.0 Å apart. There, at one mean-value k-point, away from Γ, VASP relaxed 44 defect structures with PBEsol, and then, with r²SCAN, the best at each charge that the defect held. A relaxation stops, often at its first step in the second functional, once it is predicted to gain under 4 meV more in the first or 8 meV in the second, and that gain is counted. One that runs out of steps may have up to 50 meV left. The size correction (after Kumagai and Oba) uses a static permittivity of 5.0 to 9.0 by axis.", "The remaining notes are on the crystal's structure and ground state.", "The gap in r²SCAN is typically 20 to 30% too narrow, by our tests."], "caution": "Some of these results are doubtful; see the notes after them.", "values": {"host_band_gap_eV": 5.45, "stable_charges": [3, 2, -1, -2], "further_charges_may_be_stable": true, "transition_levels": [{"charges": "+3/+2", "above_valence_band_eV": 0.1, "below_conduction_band_eV": 5.35}, {"charges": "+2/-1", "above_valence_band_eV": null, "below_conduction_band_eV": null}, {"charges": "-1/-2", "above_valence_band_eV": 2.03, "below_conduction_band_eV": 3.42, "kind": "hole localised at the defect"}], "formation_energy_with_fermi_level_at_valence_band_top_eV": {"+4": 3.85, "+3": 2.9, "+2": 3.0, "+1": 3.37, "0": 3.86, "-1": 4.01, "-2": 6.04}, "formation_energy_with_fermi_level_in_mid_gap_eV": 0.59, "growth_for_these_energies": {"favours_the_defect": "most", "chemical_potentials_from_elements_at_0_K_eV": {"Cd": -2.38}, "in_equilibrium_with": ["O₂ gas at 1000 K and 1 bar", "solid Rb₂Se₂O₅ from Alexandria"]}, "opposite_growth": {"chemical_potentials_from_elements_at_0_K_eV": {"Cd": -1.01}, "in_equilibrium_with": ["solid Rb₂SeO₃ (structure by analogy)", "solid CdO from the Materials Project", "solid CdSe from the Materials Project"], "adds_to_formation_energy_eV": 1.38}, "unpaired_electrons": {"+3": 1, "+2": 0, "-1": 1, "-2": 0}}, "structure": {"cell": {"a": 5.756, "c": 19.718}, "sites": [["Rb", "6c", 0, 0, 0.1968], ["Cd", "3a", 0, 0, 0], ["Se", "6c", 0, 0, 0.3732], ["O", "18h", 0.1546, 0.8454, 0.5903]], "relaxed_in": "r²SCAN", "starting_structure": "a measured one from the Crystallography Open Database"}, "ground_state": {"method": "r²SCAN", "program": "our DFT code", "energy_above_hull_meV_per_atom": 0, "magnetic_order": "none"}, "notes_on_the_results": {"notes": ["Aligned by the mean electrostatic potential, HSE06's valence-band top lies 0.63 eV below r²SCAN's, and its conduction-band bottom 0.37 eV above r²SCAN's, whose gap is 4.44 eV with the supercell's settings. Unless it is said below, a deep level stays put while those edges move, so its depth changes by that edge's shift.", "The level (+2/−1) isn't settled, since if the localised hole comes out too deep, it comes out too near the valence band. The crossing (+2/−2) doesn't depend on that, and lies 0.76 eV above the valence-band top. At the level (−1/−2) the hole is localised on and around one O (one with 3 Rb and 1 Se neighbours). Its energy is taken from the orbital that it empties, in the distorted cell with that orbital filled, since r²SCAN would spread it out, and moves with the valence-band top from r²SCAN to HSE06. In our tests holes that spread this far over their neighbours came out 0.2 to 0.3 eV too deep in a cell of the usual size.", "At a charge of −2, its 6 nearest O (at first 2.33 Å away) move about 0.4 Å outwards. At a charge of +2, one O atom nearby moves 2.4 Å, into the empty site, and then has 2 O at 1.44 to 1.48 Å, while 2 other O atoms move 1.4 Å. At a charge of +3, with one unpaired electron and 94% of the atoms' spin on two O, one O atom nearby moves 2.2 Å, and then has 2 Se at 1.81 to 1.91 Å, while 3 other O atoms move 1.1 to 2.0 Å, and 4 atoms have between them formed 2 O–O bonds of 1.31 to 1.46 Å. At a charge of −1 the defect has the localised hole. 27% of its orbital is on one O, with 27% on one Se and 40% in all on two more O nearby. The first O's bond to Se, of 1.66 Å, shortens by 0.02 Å, and its 3 bonds to Rb, of 2.77 to 2.97 Å, lengthen by between 0.03 and 0.14 Å.", "At a charge of 0 it or the atoms near it can rearrange, but the best such structure that was found misses being stable by 0.19 eV where it comes nearest: one O atom nearby moves 1.0 Å, and then has 1 O at 1.46 Å, while 3 other O atoms move 0.5 to 1.0 Å.", "The following capture's numbers are only for information, and aren't settled, since the carrier is loosely trapped, and in GaN such a one's emission came out 0.8 eV too low. At a charge of −1 the defect can capture an electron from the conduction-band bottom, which frees 3.42 eV. The atoms then move, by 4.0 amu^½ Å in mass-weighted distance, and give 1.12 eV to phonons, so the emission peaks at 2.30 eV. Of that relaxation, 0.34 eV is the correction for the cell's size, mostly for the ions' polarisation beyond it. The motion and its forces are only those within the cell. By the forces that set off that motion, the phonons' mean energy is 62 meV, and so the Huang–Rhys factor is 18. That makes the band 0.62 eV wide at half its height in the cold, and 0.68 eV at 300 K. The two states' parabolas cross 1.2 eV up, which is the classical barrier to capture without light. Any error in HSE06's gap passes into these energies.", "At a charge of +2 at least one starting structure didn't settle, or rearranged the whole cell, and is left out. At a charge of 0 or above, the vacancy's holes can bond the anions around it in many ways. So further starting structures brought those anions together, or moved one towards the empty site. The most promising new structures, if any, were also relaxed in r²SCAN, and count where it finds them clearly lower. A still lower one isn't ruled out. That near the valence-band top, and at so high a charge, (+3/+2) may not lie in the gap at all, given the error of the correction for the cell's size.", "Where this defect's charge is +4, +3, +2 or +1, an atom has left its site, or a carrier lies some way off, so the defect has no clear centre. The size correction's point charge is then put at whichever of several places, among the defect's parts, makes the correction largest. One point charge describes so extended a defect only roughly, so those energies and their levels are less sure.", "By this method a hole also traps itself in the perfect crystal, by 0.88 eV, so no more than the rest of its depth binds it to the defect.", "These numbers aren't settled, and are only for information. Counted from the valence-band top, the runs put the level (+2/−1) at 0.34 eV.", "O₂ is taken as no richer than at 1000 K and 1 bar, and all else is at 0 K. With the Fermi level less than 2.43 eV below the conduction-band bottom its energy is below zero, so it would form until it had pushed the Fermi level back.", "At a charge of +4, where it isn't stable, the last carriers may be the band's own, which only so small a cell holds near the defect. The size correction reaches 2.9 eV, so the energy at a charge of +4 and +3 is less sure. The level (+3/+2) lies inside r²SCAN's own valence band, and would leave the gap if it moved with that edge to HSE06's. By this method, the last hole at a charge of +3 is bound hardly more deeply, if at all, than one that traps itself in the perfect crystal, which gains 0.88 eV with its self-interaction avoided. So it may belong or pass to the host, and that charge may not be stable. Only the nearest neighbours are listed, so longer bonds may be left out. HSE06 often makes so wide a gap too narrow, by a few tenths of an eV or, in the widest, by over 2 eV, so levels may lie further from one edge or both than is given, and one just inside the true gap may be missed. The edges' error also passes into the formation energies of charged states, and of those with a shallow or localised carrier."]}, "run_times": {"this_property": ["Our DFT code, r²SCAN single point (11 atoms, 4×4×4 k-mesh): 9 s on 4 vCPUs (Intel Xeon).", "Our DFT code, HSE06 single point with band energies (11 atoms, 36 k-points, bands at 3 k-points): 24 s on 16 vCPUs (Intel Xeon).", "Our DFT code, r²SCAN single point with band energies (11 atoms, 108 k-points, bands at 4 k-points): 11 s on 4 vCPUs (Intel Xeon).", "Our DFT code, r²SCAN DFPT Γ-point phonons, permittivity and Born charges with their ground state (11 atoms, 4×4×4 k-mesh, further k-points of its own for the field's response): 36 s on 16 vCPUs (Intel Xeon).", "pydefect, finite-size charge corrections, 51 runs: 2 to 4 s each on 4 vCPUs, summing to 2.3 min.", "Its runs, timed or not, include those on the perfect crystal, and any on an element, but not those behind its hull of competing phases."]}}